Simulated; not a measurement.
{"property": "capture of carriers at a defect's level", "host": "wurtzite AlN", "formula": "AlN", "space_group": "P6_3mc", "defect": "Ca on a site of Al next to a vacancy of Al", "symbol": "Ca_Al–v_Al", "level": "(-2/-3)", "series": ["Capture at the levels of Ca_Al–v_Al in wurtzite AlN", "Capture at the (-2/-3) level of Ca_Al in wurtzite AlN, alone and with a neighbouring defect", "Capture at the (-2/-3) level of v_Al in wurtzite AlN, alone and with a neighbouring defect"], "method": "Every value is calculated by DFT, and not measured, in our plane-wave PAW DFT code. Each is under its method's name: the screened hybrid HSE06; DD-r²SCAN, which is r²SCAN with a share of 1/ε∞ = 0.236 of unscreened exact exchange; the middle-range hybrid HISS; or plain r²SCAN, whose gap is too narrow. The cell has 160 sites, on r²SCAN's lattice, with one mean-value k-point and smooth cutoffs centred on 480 eV (HSE06 and HISS) and 510 eV (DD-r²SCAN and r²SCAN). Each charge's start came from a search of many sites, shapes and spins in r²SCAN and HSE06, on an earlier build. HSE06 relaxed those starts. To find two states that a downhill path joins, one charge's structure is then given the other charge and relaxed. Each method relaxed both states at those spins, and followed each along the line through the minima, with closed shells kept unpolarised. Lower electronic states were searched for at both minima's structures, and not at the other points. The points take a looser SCF tolerance than the default, which moved a test's energy by under 0.2 meV. Where the carrier leaves its orbital on the defect, the difference of the two curves is extended as a straight line. Levels have Kumagai and Oba's correction (Phys. Rev. B 89, 195205), and count from that method's own band edges. The ions beyond the cell are added, as a second vibration that a point charge displaces, to the relaxation energies, Huang–Rhys factors, light, barriers and cross-sections. Cross-sections follow Alkauskas, Yan and Van de Walle (Phys. Rev. B 90, 075202), on each method's anharmonic curves. All take HSE06's electron–phonon coupling with the bands within 26 meV of the edge, uncorrected for the cell's charge, and a point charge's Sommerfeld factor at HSE06's harmonic mean mass. That analysis is by our own code. There is no spin–orbit coupling, dispersion term, vibrational entropy or narrowing of the gap by vibrations.", "lab_check": {"result": "This kind missed most of the marks that were set before it was compared with measurements. Only its levels passed. The figures are HSE06's, mostly for Si, Ge and GaN, and no gate oxide or silicon nitride was checked.", "levels": "Passed in HSE06 and DD-r²SCAN, and missed in the other two. 55 of 57 were found, and missed by 0.13 eV on average (10% of the gap), and by up to 0.67. DD-r²SCAN's missed by 0.13, HISS's by 0.18 and r²SCAN's by 0.28. Differences within a host missed by 0.14 eV, which is 90% of their mean size, though those over 0.2 eV had the right sign in 93% of pairs. The only three in oxides (Ga₂O₃ and ZnO) were all about 0.4 eV too shallow (34 to 71% of their depth). HSE06's gaps of GaN and AlN are 8% too narrow, and the other hybrids' 5 to 16% too wide. Oxides' gaps may be further off.", "relaxation_energies": "Missed. 20 were too large by 0.17 eV on average (53% of the measured mean), as an offset and not a factor, and the other hybrids' were larger still. In GaN about 0.07 eV of that comes from how the measured ones are defined. Changes within a host were good to 28%, and those over 0.1 eV had the right sign in 96% of pairs. Ten phonon energies were 37% too low, largely as they leave out the ions beyond the cell.", "light": "Missed. All 16 energies were too low, by 0.45 eV on average (17%; DD-r²SCAN's missed by 12% and HISS's by 11%) and by up to 1.3 in ZnO, though changes over 0.2 eV within a host all had the right sign. Ten widths in GaN were within 11% on average, but their order was unreliable.", "cross_sections": "Missed badly. 30 of 44 got a value. The 16 that release under three times their relaxation energy were off by a median factor of 10, and by up to 10⁵. The other 14 were off by a median factor of about 6,000, and by up to 10¹⁰ or more, nearly all too low, as were all 7 at attractive centres.", "barriers": "Missed. The cross-sections' own had a value for only 11, which missed by 0.02 eV on average, or as much as their size. Of the 16 classical barriers on the curves, 8 were under 0.1 eV, and the rest were 0.12 to 2.3 eV. So a high barrier or a small cross-section here doesn't show that the real capture is slow."}, "known_error": "A random sample, of 69 levels of 25 defects, was repeated in HSE06 in a cell about twice as large, at one k-point. In gaps over 2 eV the levels moved by 0.3% of the gap on average, the relaxation energies by 1.5% of their mean and the barriers by 5% of theirs. In narrower gaps those were 1.3%, 7% and 27%, the last mostly in a few cases. Cross-sections typically moved under twofold, but at worst by over 10⁵ (in Ge). By the later, fuller set of those repeats, about one in nine distances between the minima, and one in seven Huang–Rhys factors, moved by 10% or more. Searching 26 crossings in all coordinates changed their barriers by about 20% of their mean, and lowered 5 by over 0.1 eV. In a small cell, VASP's HSE06 repeated 172 sums of the two relaxation energies to 0.3% of their mean in the wider gaps, and to 0.5% in the narrower. In one more it ended in another electronic state, and was 55% higher. A barrier that rests on an extended curve is rough. Searching 61 defects again, with three times the random moves, found a lower state at 7 of their 183 stable charges (4%).", "definitions": "Q is the mass-weighted distance along the straight line from the higher charge's minimum (x = 0) to the lower's (x = 1). A charge's relaxation energy is its energy at the other's structure above its own minimum. Its phonon energy is from the cell's curvature along Q about that minimum, and its Huang–Rhys factor counts the phonons in its relaxation. A barrier on the curves is the least classical energy at which the two states meet, with the carrier at its band's edge. Tunnelling or a crossing off the line can make a real activation energy far lower, and a repulsive centre's field adds to it. Marcus's is (released − λ)²/4λ, for the mean relaxation energy λ, where the two are within twofold. A capture is inverted if it releases more than the final charge's relaxation energy. Light's energies are vertical ones, between the level and that band's edge. They're given where they lie in the gap and both charges keep the carrier on the defect, and don't show that it glows. A width is at half height, for a Gaussian. It takes one vibration along the line for all those in the cell, and so is narrower than they would give wherever soft and stiff ones both take part. A cross-section is for direct capture by many phonons alone, into one final structure, and is the coefficient over √(3kT/m), with the density-of-states mass. It leaves out capture through excited or hydrogen-like states, other vibrations, Auger capture and light, so a real one can be far larger. The carrier is taken to be in its band, though many oxides trap holes by themselves. A host's atom between the sites, with an empty site beside it, has sometimes just swung aside by about 1 Å, with its bonds whole. A small v is a vacancy.", "notes_with_values_in_HSE06_unless_they_name_another_method": ["Some of these results are doubtful; see the notes after them."], "band_gap_eV": {"HSE06": 5.59, "DD-r²SCAN": 6.65, "HISS": 6.62, "r²SCAN": 4.91}, "level_above_valence_band_eV": {"HSE06": 2.62, "DD-r²SCAN": 3.18, "HISS": 3.13, "r²SCAN": 2.14}, "distance_between_the_minima_u½Å": {"HSE06": 1.28, "DD-r²SCAN": 1.3, "HISS": 1.31, "r²SCAN": 1.11}, "longest_move_of_an_atom_Å": {"HSE06": 0.11, "DD-r²SCAN": 0.12, "HISS": 0.12, "r²SCAN": 0.09}, "part_of_each_relaxation_energy_from_ions_beyond_the_cell_eV": 0.2, "states": [{"charge": -2, "net_spin_μB": 2, "structure_in_HSE06": "One Ca lies 0.40 Å from a 4-fold site of Al, with 4 N at 2.20 to 2.29 Å. A 4-fold site of Al is empty, 2.67 Å from the Ca.", "relaxation_energy_eV": {"HSE06": 0.64, "DD-r²SCAN": 0.76, "HISS": 0.86, "r²SCAN": 0.46}, "phonon_energy_meV": {"HSE06": 52, "DD-r²SCAN": 55, "HISS": 57, "r²SCAN": 48}, "Huang_Rhys_factor": {"HSE06": 10.0, "DD-r²SCAN": 12.0, "HISS": 13.0, "r²SCAN": 7.3}}, {"charge": -3, "net_spin_μB": 1, "structure_in_HSE06": "One Ca lies 0.48 Å from a 4-fold site of Al, with 4 N at 2.20 to 2.32 Å. A 4-fold site of Al is empty, 2.59 Å from the Ca.", "relaxation_energy_eV": {"HSE06": 0.78, "DD-r²SCAN": 0.85, "HISS": 0.91, "r²SCAN": 0.61}, "phonon_energy_meV": {"HSE06": 56, "DD-r²SCAN": 59, "HISS": 61, "r²SCAN": 56}, "Huang_Rhys_factor": {"HSE06": 12.0, "DD-r²SCAN": 13.0, "HISS": 13.0, "r²SCAN": 9.2}}], "electron_capture": {"reaction": "Ca_Al–v_Al(-2) + e⁻ → Ca_Al–v_Al(-3)", "centre": "repulsive", "energy_released_eV": {"HSE06": 2.97, "DD-r²SCAN": 3.47, "HISS": 3.49, "r²SCAN": 2.77}, "barrier_rests_on_an_extended_curve_in": "HSE06, DD-r²SCAN, HISS and r²SCAN", "Marcus's_barrier_eV": {"HSE06": 1.8, "DD-r²SCAN": 2.18, "HISS": 1.92, "r²SCAN": 2.31}, "emitted_light_eV": {"HSE06": 2.19, "DD-r²SCAN": 2.61, "HISS": 2.59, "r²SCAN": 2.16}, "its_width_at_0_K_eV": {"HSE06": 0.54, "DD-r²SCAN": 0.57, "HISS": 0.59, "r²SCAN": 0.49}, "absorbed_light_that_frees_the_carrier_eV": {"HSE06": 3.61, "DD-r²SCAN": 4.23, "HISS": 4.36, "r²SCAN": 3.23}, "doubts_on_the_cross_section": "In HSE06 the capture releases over three times its relaxation energy, where one vibration gives far too little, and other routes usually take over.", "direct_multiphonon_cross_section_at_300_K_cm²": {"HSE06": "under 1e-24", "DD-r²SCAN": "under 1e-24", "HISS": "under 1e-24", "r²SCAN": "under 1e-24"}, "in_HSE06": {"coupling_eV_per_u½Å": 0.0068, "coupling_taken_at": "Ca_Al–v_Al(-2)", "Sommerfeld_factor_at_300_K": 0.00012}}, "hole_capture": {"reaction": "Ca_Al–v_Al(-3) + h⁺ → Ca_Al–v_Al(-2)", "centre": "attractive", "energy_released_eV": {"HSE06": 2.62, "DD-r²SCAN": 3.18, "HISS": 3.13, "r²SCAN": 2.14}, "barrier_rests_on_an_extended_curve_in": "HSE06, DD-r²SCAN and HISS", "barrier_on_the_curves_eV": {"r²SCAN": "not found, as too few points count"}, "Marcus's_barrier_eV": {"HSE06": 1.29, "DD-r²SCAN": 1.74, "HISS": 1.42, "r²SCAN": 1.19}, "emitted_light_eV": {"HSE06": 1.98, "DD-r²SCAN": 2.42, "HISS": 2.26, "r²SCAN": 1.67}, "its_width_at_0_K_eV": {"HISS": 0.56, "r²SCAN": 0.4}, "absorbed_light_that_frees_the_carrier_eV": {"HSE06": 3.4, "DD-r²SCAN": 4.04, "HISS": 4.03, "r²SCAN": 2.75}, "doubts_on_the_cross_section": "In HSE06 the capture releases over three times its relaxation energy, where one vibration gives far too little, and other routes usually take over. An attractive centre often captures much faster through its hydrogen-like states.", "direct_multiphonon_cross_section_at_300_K_cm²": {"HSE06": 6e-22, "DD-r²SCAN": 3.6e-24, "HISS": 5.1e-23}, "its_range_among_the_hybrids_in_decades": 2.2, "in_HSE06": {"coupling_eV_per_u½Å": 0.038, "coupling_taken_at": "Ca_Al–v_Al(-2)", "Sommerfeld_factor_at_300_K": 47.0, "coefficient_at_300_K_cm³_per_s": 5.6e-15, "cross_section_cm²": {"150 K": 4.5e-22, "450 K": 1.9e-21}, "its_activation_energy_near_300_K_eV": 0.05}}, "agreement_between_methods": {"the_level_lies": {"in the gap's lower half": "HSE06, DD-r²SCAN, HISS and r²SCAN"}, "the_lower_barrier_on_the_curves_is": {"the electron's": "HSE06 and DD-r²SCAN", "the hole's": "HISS"}, "the_electron's_capture_is": {"inverted": "HSE06, DD-r²SCAN, HISS and r²SCAN"}, "the_hole's_capture_is": {"inverted": "HSE06, DD-r²SCAN, HISS and r²SCAN"}, "range_of_λ_among_the_hybrids_as_percent_of_its_mean": 22}, "atoms_in_HSE06": {"orbital_that_takes_the_carrier": "By Löwdin's projections at x = 0.5 and one k-point, which can make like atoms differ, it has 64% on N4 (mostly p) and 8% on N2 (mostly p), and 3% on the half of the atoms that is furthest from the defect.", "bonds_and_near_distances_that_change_most_Å_from_-2_to_-3": ["Al2–N4 1.902 → 1.818", "Al3–N4 1.871 → 1.792", "Al4–N4 1.871 → 1.795", "N1–N2 3.447 → 3.512", "N4–N3 3.511 → 3.460", "Al1–N8 2.254 → 2.302", "Al1–N1 2.005 → 1.962", "N6–Ca1 2.275 → 2.316", "N3–N2 3.408 → 3.446"], "shortest_distances_between_a_vacancy's_neighbours_Å": ["N–N 2.85 → 2.88 (3.07 in the perfect crystal)", "N–N 3.41 → 3.45 (3.07 in the perfect crystal)", "N–N 3.45 → 3.43 (3.11 in the perfect crystal)", "N–N 3.45 → 3.51 (3.11 in the perfect crystal)", "N–N 3.51 → 3.46 (3.07 in the perfect crystal)", "N–N 3.55 → 3.54 (3.11 in the perfect crystal)"], "columns": "atom | place at x = 0, in Å from the defect's middle | move to x = 1, in Å | moments at x = 0 and 1, in μB | Bader charges likewise", "nearest_atoms": ["Ca1 | -0.69 0.42 -1.06 | 0.05 -0.05 0.05 | 0.01 0.00 | 1.47 1.47", "N1 | -1.00 0.55 1.15 | -0.04 0.04 0.01 | 0.12 0.06 | -2.29 -2.33", "N2 | 2.37 0.54 0.42 | 0.02 0.04 -0.01 | 0.05 0.01 | -2.38 -2.41", "N3 | 0.69 -0.43 3.22 | -0.01 0.01 0.01 | 0.65 0.66 | -1.83 -1.82", "N4 | 0.69 -2.47 0.36 | -0.01 0.07 0.04 | 0.70 0.01 | -1.78 -2.41", "N5 | 0.97 -0.57 -2.12 | 0.03 -0.02 -0.01 | 0.01 0.00 | -2.40 -2.40", "N6 | -0.85 2.46 -2.05 | 0.00 -0.03 0.01 | 0.00 0.00 | -2.41 -2.41", "N7 | -2.54 -0.50 -2.04 | 0.01 0.00 0.01 | 0.00 0.00 | -2.41 -2.41", "Al1 | -0.92 0.51 3.15 | -0.01 0.01 -0.04 | 0.02 0.02 | 2.50 2.50", "Al2 | 0.76 -2.27 -1.52 | 0.01 -0.01 0.11 | 0.03 0.00 | 2.48 2.48", "Al3 | -0.91 -3.10 1.08 | 0.07 0.02 -0.04 | 0.03 0.00 | 2.48 2.48", "Al4 | 2.30 -3.12 1.08 | -0.08 0.03 -0.04 | 0.03 0.00 | 2.48 2.48", "N8 | -0.87 0.48 5.41 | 0.00 0.00 0.01 | 0.05 0.05 | -2.42 -2.42"]}, "curves_in_HSE06": {"columns": "x | Q in u½Å | the cell's energy in eV above its own minimum, of Ca_Al–v_Al(-2) | of Ca_Al–v_Al(-3). Brackets mark a point that the curve leaves out, as one charge's electrons are changing their state there or before it, and a dash one that wasn't obtained.", "points": ["-2.27 | -2.90 | 2.588 | –", "-1.65 | -2.11 | 1.392 | –", "-1.07 | -1.37 | 0.596 | –", "-0.52 | -0.67 | 0.143 | (1.163)", "0.00 | 0.00 | 0.000 | 0.580", "0.25 | 0.32 | 0.032 | 0.334", "0.50 | 0.64 | 0.127 | 0.151", "0.75 | 0.96 | 0.276 | 0.038", "1.00 | 1.28 | (0.441) | 0.000", "1.48 | 1.89 | (0.715) | 0.146", "1.97 | 2.52 | – | 0.608", "2.46 | 3.14 | – | 1.407", "2.97 | 3.79 | – | 2.607"]}, "host_crystal": {"primitive_cell_Å": ["3.1071 0.0000 0.0000", "-1.5536 2.6908 0.0000", "0.0000 0.0000 4.9789"], "supercell_matrix": [[-4, 0, 0], [1, -2, 2], [2, 5, 0]], "nearest_image_Å": 12.4, "means_over_directions_in_r²SCAN": {"optical_permittivity": 4.24, "static_permittivity": 8.23, "mean_longitudinal_optical_phonon_meV": 113}, "masses_of_one_band_and_valley_in_HSE06": {"electron": {"density_of_states": 0.3, "harmonic_mean": 0.3}, "hole": {"density_of_states": 1.6, "harmonic_mean": 0.64}}}, "notes_on_the_results": {"notes_with_values_in_HSE06_unless_they_name_another_method": ["This Ca_Al–v_Al(-2) lies 0.02 eV above the lowest that was found at that charge. The level between the two charges' lowest states is at 2.64 eV from the valence band's edge.", "In the search for starts this pair at -2 and -3 lay above its separated parts at every Fermi level, so there it isn't bound, and would last only while they can't move.", "In HSE06 and DD-r²SCAN the carrier changes its orbital on the defect between the minima. The curves keep to one orbital, so barriers beyond that change are less sure."]}, "run_times": ["HSE06 relaxation and search for lower electronic states in our DFT code, 3 runs (159 atoms): 18 to 27 s each on one H100.", "HSE06 in our DFT code: both charges' relaxations, the points of both curves, and the searches for lower electronic states (159 atoms): 128 s on one H100.", "HSE06 relaxation of the perfect supercell, and band edges in the primitive cell, in our DFT code (160 atoms): 16 s on one H200.", "HSE06 electron–phonon couplings with the band edges in our DFT code (159 atoms): 96 s on one H100.", "DD-r²SCAN in our DFT code: both charges' relaxations, the points of both curves, and the searches for lower electronic states (159 atoms): 198 s on one H100.", "DD-r²SCAN relaxation of the perfect supercell, and band edges in the primitive cell, in our DFT code (160 atoms): 17 s on one H200.", "HISS in our DFT code: both charges' relaxations, the points of both curves, and the searches for lower electronic states (159 atoms): 174 s on one H100.", "HISS relaxation of the perfect supercell, and band edges in the primitive cell, in our DFT code (160 atoms): 34 s on one H200.", "r²SCAN in our DFT code: both charges' relaxations, the points of both curves, and the searches for lower electronic states (159 atoms): 675 s on 32 vCPUs (AMD EPYC 9755).", "r²SCAN relaxation of the perfect supercell, and band edges in the primitive cell, in our DFT code (160 atoms): 12 s on one H200."]}